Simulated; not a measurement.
{"formula": "ZnMo2O7", "space_group": "P2_1", "property": "lattice thermal conductivity", "of": {"temperature_K": 300}, "method": {"name": "the phonons' Boltzmann equation by relaxation times, with three-phonon and isotope scattering, and wave-like tunnelling between branches, on forces from r²SCAN", "program": "The DFT code and phono3py 4.13, with our own scripts for the force constants", "known_error": "In our tests near 300 K, some in PBEsol, crystals that were too anharmonic for this method or had imaginary modes came out at 0.3 to 4 times the measured value."}, "notes": ["The crystal is taken as perfectly ordered, and any mixing of its elements on one kind of site, as in a solid solution, would usually lower the conductivity, and greatly if their masses differ widely.", "An element's sites are numbered in the order in which the structure lists them.", "Wavevectors q are in the reciprocal axes of the conventional cell.", "The remaining notes are on the crystal's structure and ground state.", "In a wide-gap oxide of Ti, V, Nb, Ta, Mo or W, the gap in r²SCAN is typically 0 to 15% below the measured edge of absorption, by our tests."], "caution": "Some of these results are doubtful; see the notes after them.", "structure": {"cell": {"a": 5.303, "b": 8.843, "c": 7.757, "beta": 84.76}, "sites": [["Zn", "2a", 0.148, 0, 0.3988], ["Mo", "2a", 0.3249, 0.4749, 0.8893], ["Mo", "2a", 0.3853, 0.6155, 0.3385], ["O", "2a", 0.0248, 0.5058, 0.8195], ["O", "2a", 0.1965, 0.4894, 0.4658], ["O", "2a", 0.2543, 0.7882, 0.409], ["O", "2a", 0.3099, 0.0889, 0.5983], ["O", "2a", 0.4023, 0.2853, 0.8654], ["O", "2a", 0.3266, 0.5333, 0.1191], ["O", "2a", 0.4558, 0.0772, 0.244]], "relaxed_in": "r²SCAN", "starting_structure": "a calculated one from the Alexandria database"}, "values": {"conductivity_W_per_m_K": null}, "ground_state": {"method": "r²SCAN", "program": "dft", "energy_above_hull_meV_per_atom": 52, "magnetic_order": "none"}, "notes_on_the_results": {"notes": ["The conductivity isn't settled, since the fitted force constants give imaginary phonons, among them one of 2i cm⁻¹ at q = (1/2, 0, 1/2) (in the Brillouin zone of P2_1), with 51% of its kinetic energy on Mo (46% on Mo1) and 47% on O (21% on O1), which may be the fit's error or a real instability.", "With the imaginary modes simply left out, phono3py gives 0.81 W/(m K) at 300 K, as a mean over directions, with principal values from 0.60 to 1.1. That is by relaxation times and tunnelling, and without four-phonon scattering. It may be far off, and counts as no value. In our test in DFT, five real crystals with modes of up to 110i cm⁻¹ came out at 0.3 to 1.9 times their measured conductivities.", "In its harmonic spectrum, by frozen waves, a mode at Γ or on the zone's boundary is too soft, beside the calculation's noise, to be sure of its frequency or that it's real.", "The remaining notes are on the crystal's structure and ground state.", "The crystal's relaxation moved far from the starting structure."]}, "run_times": {"this_property": ["Drawing of randomly displaced supercells: 3 s on 4 vCPUs (Intel Xeon).", "r²SCAN single point, 126 runs: from 8 s (60 atoms, 4 k-points) to 35 s (100 atoms, 6 k-points) on 16 vCPUs (AMD EPYC), summing to 30 min.", "r²SCAN single point, 20 runs: from 18 s (60 atoms, 3 k-points) to 36 s (80 atoms, 2 k-points) on 4 vCPUs (AMD EPYC), summing to 8.9 min.", "r²SCAN DFPT permittivity and Born charges with their ground state (20 atoms, 36 k-points, further k-points of its own for the field's response): 19 s on 16 vCPUs (AMD EPYC).", "phono3py, harmonic phonons, after a fit of force constants to given forces (20 atoms, 315 q-points): 7.9 min on 16 vCPUs (Intel Xeon).", "phono3py, phonon Boltzmann transport by relaxation times with three-phonon scattering, after a fit of force constants to given forces (20 atoms, 315 q-points): 9.4 min on 16 vCPUs (Intel Xeon).", "Together these used 13 vCPU-hours."]}}